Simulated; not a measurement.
{"formula": "ScIr2Sn2", "space_group": "Pmmn", "property": "Mössbauer parameters", "of": {"nucleus": "193Ir"}, "method": {"name": "r²SCAN", "program": "dft", "known_error": "These runs use's own PAW data, which differ from the ground state's."}, "notes": ["Spin–orbit coupling is left out, which can move the gradients at and beside Ir and Sn. In our tests it moved some heavy elements' by next to nothing, and Bi's in Bi₂Se₃ by over half.", "The line was fitted to shifts from −2.26 to +0.26 mm/s, so one outside that range may be further off."], "caution": "Some of these results are doubtful; see the notes after them.", "values": {"sites": {"Ir1": {"isomer_shift_mm_per_s": 0.33, "quadrupole_splitting_mm_per_s": -0.31, "Vzz_1e21_V_per_m2": -1.9, "asymmetry": 0.61, "Vzz_axis": "along c"}, "Ir2": {"isomer_shift_mm_per_s": -0.48, "quadrupole_splitting_mm_per_s": 0.49, "Vzz_1e21_V_per_m2": 2.92, "asymmetry": 0.71, "Vzz_axis": "along a"}}, "mean_isomer_shift_mm_per_s": -0.07}, "structure": {"origin_choice": 2, "cell": {"a": 4.353, "b": 4.493, "c": 9.871}, "sites": [["Sc", "2a", 0.25, 0.25, 0.1755], ["Ir", "2b", 0.25, 0.75, 0.3348], ["Ir", "2b", 0.25, 0.75, 0.9969], ["Sn", "2a", 0.25, 0.25, 0.4929], ["Sn", "2a", 0.25, 0.25, 0.827]], "relaxed_in": "r²SCAN", "starting_structure": "a calculated one from the Alexandria database"}, "ground_state": {"method": "r²SCAN", "program": "dft", "energy_above_hull_meV_per_atom": 24, "magnetic_order": "none"}, "notes_on_the_results": {"notes": ["The parameters are for atoms at rest. Velocities are for the γ ray of 73 keV. The splitting has the sign of eQVzz, for the ground level's tabulated quadrupole moment Q of +751 mb (Stone, IAEA, INDC(NDS)-0833, 2021). A site's number counts its element's sites in the structure's order.", "At Ir1, a coarser mesh of k-points changes the quadrupole splitting by 0.02 mm/s.", "By Löwdin's projections in the DFT code, Ir1's d orbitals hold 8.26 electrons, and dxy + dx²−y² − (dxz + dyz)/2 − dz² is −0.01, with z along the axis of Vzz; Ir2's d orbitals hold 8.17 electrons, and dxy + dx²−y² − (dxz + dyz)/2 − dz² is +0.05, with z along the axis of Vzz. These counts move charge from anions to cations, so they compare only between sites with like neighbours, and to about 0.03 electron. A positive imbalance makes Vzz more positive, but uneven p orbitals, which aren't counted, often outweigh it.", "The isomer shift is against Ir metal, from the density at the nucleus by a straight line that is fitted to the measured shifts of 7 sites. So few sites make the known error itself unsure, and five of them are complex ions, which we calculated in salts of our own choice."]}, "run_times": {"this_property": ["r²SCAN single point with electric field gradients (10 atoms, 2,016 k-points): 4.7 min on 4 vCPUs (Intel Xeon).", "r²SCAN single point with electric field gradients on a coarser k-mesh as a check (10 atoms, 968 k-points): 86 s on 4 vCPUs (Intel Xeon).", "r²SCAN single point (10 atoms, 486 k-points): 43 s on 4 vCPUs (AMD EPYC).", "Together these used 27 vCPU-minutes."]}}